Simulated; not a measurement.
{"formula": "GaTi4N2S", "space_group": "P-6m2", "property": "relaxed structure and formation energy", "method": {"name": "r²SCAN", "program": "dft", "known_error": "On compounds other than oxides and halides in our tests, it missed measured formation enthalpies by 0.06 eV per atom and volumes by 1.6% on average. Its competing phases and elements may have used any of our builds. Put on one zero, their energies agreed within 0.13 meV per atom in nine of ten, but about one magnetic run in fifty ended in another state."}, "notes": ["A learned potential took the relaxation's first steps, and DFT finished it. No distortion of lower symmetry was looked for, except any that an order of spins or orbitals brings, so the crystal may be unstable against one.", "The hull is built from a list of measured and predicted phases of these elements, in the same method. Most of those were relaxed by a learned potential and then loosely by DFT, which in a few left the potential's cell as it was.", "In our tests the cohesive energies of 22 transition metals missed by 0.4 eV per atom on average, and a compound carries its elements' errors in proportion.", "The states at the Fermi level are averaged over about 0.1 eV.", "A label such as Ti1 counts that element's sites, in the structure's order.", "Our list of phases has no other structure of this formula, so none was compared."], "values": {"formation_energy_eV_per_atom": -1.523, "energy_above_hull_meV_per_atom": 48, "cohesive_energy_eV_per_atom": 5.79, "band_gap_eV": 0.0, "states_at_fermi_level_per_eV_per_atom": 0.52, "unenhanced_sommerfeld_coefficient_mJ_per_K2_per_mol_of_atoms": 1.22, "density_g_per_cm3": 5.32, "volume_Å3_per_atom": 12.54, "magnetic_order": "none", "dimensions_of_bonding": 3, "is_polar": false, "nearest_neighbours_Å": {"Ti–N": 2.08, "Ti–S": 2.46, "Ga–Ti": 2.79}, "neighbours": {"Ga": "6 Ti at 2.79 Å and 6 Ga at 3.09 Å [anticuboctahedron]", "Ti1": "3 N at 2.12 Å, 3 S at 2.46 Å and 10 Ti (3 at 2.85, 6 at 3.09 and 1 at 3.39 Å) [TiN₃S₃ octahedron, angles 78 to 94°]", "Ti2": "3 N at 2.08 Å, 3 Ga at 2.79 Å and 9 Ti (3 at 2.85 and 6 at 3.09 Å)", "N": "6 Ti (3 at 2.08 and 3 at 2.12 Å)", "S": "6 Ti at 2.46 Å"}, "lowest_mixture_of_other_formulas": [{"formula": "GaTi4N3", "space_group": "P6_3/mmc", "share_of_atoms": 0.5, "formation_energy_eV_per_atom": -1.653, "structure_is_by_analogy": true}, {"formula": "TiS", "space_group": "P-6m2", "share_of_atoms": 0.25, "formation_energy_eV_per_atom": -1.651, "structure_is_from": "the Materials Project"}, {"formula": "Ti2GaN", "space_group": "P6_3/mmc", "share_of_atoms": 0.25, "formation_energy_eV_per_atom": -1.325, "structure_is_from": "the Materials Project"}], "energy_above_that_mixture_meV_per_atom": 48}, "structure": {"cell": {"a": 3.094, "c": 12.103}, "sites": [["Ga", "1a", 0, 0, 0], ["Ti", "2g", 0, 0, 0.3598], ["Ti", "2h", "1/3", "2/3", 0.1768], ["N", "2i", "2/3", "1/3", 0.2651], ["S", "1d", "1/3", "2/3", 0.5]], "relaxed_in": "r²SCAN", "before_relaxation": {"source": "a calculated one from the Open Quantum Materials Database", "space_group": "P-6m2", "cell": {"a": 3.097, "c": 12.154}, "sites": [["Ga", "1a", 0, 0, 0], ["Ti", "2g", 0, 0, 0.3598], ["Ti", "2h", "1/3", "2/3", 0.1766], ["N", "2i", "2/3", "1/3", 0.2647], ["S", "1d", "1/3", "2/3", 0.5]]}}, "notes_on_the_results": {"notes": ["Through its 3 N and 3 S, Ti1 shares a face with 1 Ti, edges with 9 Ti, and corners with 9 Ti (Ti–N/S–Ti 137 to 178°). Through its 3 N, Ti2 shares edges with 3 Ti, and corners with 9 Ti (Ti–N–Ti 96 to 178°). That count leaves out Ga.", "The formation energy is relative to α-Ga, ω-Ti (lower in r²SCAN than its usual form), N₂ molecules and orthorhombic S₈.", "No lower state came from starting with parallel or opposed spins."]}, "run_times": {"relaxation_and_ground_state": ["The learned potential PET-MAD, first guess at the structure, which DFT may not use (8 atoms): 16 s on 4 vCPUs (AMD EPYC).", "r²SCAN single point, 12 runs: from 7 s (8 atoms, 363 k-points, light settings) to 20 s (16 atoms, 242 k-points, spin-polarised, light settings) on 4 vCPUs (AMD EPYC), summing to 2.4 min.", "r²SCAN single point (16 atoms, 216 k-points, spin-polarised, light settings): 11 s on 16 vCPUs (AMD EPYC).", "r²SCAN relaxation (8 atoms, 432 k-points, 6 steps): 15 s on 4 vCPUs (AMD EPYC).", "r²SCAN relaxation (8 atoms, 1,024 k-points, 4 steps): 9 s on 16 vCPUs (AMD EPYC).", "r²SCAN single point with band energies (8 atoms, 676 k-points, bands at 204 k-points): 19 s on 4 vCPUs (AMD EPYC).", "Together these used 18 vCPU-minutes."]}}